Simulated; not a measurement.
{"formula": "ThPuCl6", "space_group": "R-3", "property": "effective masses", "method": {"name": "r²SCAN+rVV10 without spin–orbit coupling or phonons, as the bare bands' conductivity masses, averaged over each edge's carriers at 300 K", "program": "The DFT code and BoltzTraP2 26.3.1"}, "notes": ["A carrier's mass is the harmonic mean over directions.", "The distance to the next band is the least at one k-point, among the states within 0.1 eV of the edge.", "The masses are averaged over magnetic domains.", "A density-of-states mass is that of one band with both spins which would hold as many carriers.", "The moments are held in their order, which a real crystal may have lost at 300 K. Another order, even of nearly the same energy, can halve or double a heavy mass.", "In reality an actinide's 5f bands are much changed by spin–orbit coupling and by correlation, which are left out, so the figures for any edge that is made of them are only a rough guide.", "Coordinates of k are in the reciprocal axes of the conventional cell.", "The remaining notes are on the crystal's structure and ground state.", "A partly filled 5f shell has several states in r²SCAN, and a calculation can end in one that is up to 0.1 eV per atom above the lowest, with another gap and another ranking of the magnetic orders.", "r²SCAN puts the filled 5f levels of plutonium too high and the empty ones too low, so the real gap may be much wider than r²SCAN's, as it was by 1.5 to 2 eV in our tests of three dioxides.", "The ground state's two gaps alone don't show whether spin–orbit coupling has inverted the bands.", "With spin–orbit coupling a gap in r²SCAN+rVV10 is usually too narrow, unless the bands are inverted, so it needn't be nearer the real one than the gap without.", "r²SCAN+rVV10 can choose the wrong magnetic order, or give one to a crystal that really has none."], "caution": "Some of these results are doubtful; see the notes after them.", "structure": {"cell": {"a": 6.653, "c": 19.127}, "sites": [["Th", "3a", 0, 0, 0], ["Pu", "3b", 0, 0, 0.5], ["Cl", "18f", 0.0112, 0.3254, 0.7482]], "relaxed_in": "r²SCAN+rVV10", "starting_structure": "a calculated one from the Alexandria database"}, "values": {"electron_mass_mₑ": 14, "electron_masses_by_direction_mₑ": {"in the ab plane": 14, "along c": 14}, "electron_density_of_states_mass_mₑ": 7.4, "effective_density_of_conduction_states_at_300_K_per_cm3": 5.1e+20, "conduction_bottom_at": "zone-boundary point k = (0.5, 0, 0.5)", "distance_to_the_next_conduction_band_of_its_spin_eV": 0.0, "distance_to_the_conduction_bottom_of_the_other_spin_eV": 0.14, "hole_mass_mₑ": 12, "hole_masses_by_direction_mₑ": {"in the ab plane": 9.9, "along c": 20}, "hole_density_of_states_mass_mₑ": 8.7, "effective_density_of_valence_states_at_300_K_per_cm3": 6.4e+20, "valence_top_at": "zone-boundary point k = (0.5, 0, 0.5)", "distance_to_the_next_valence_band_of_its_spin_eV": 0.0, "distance_to_the_valence_top_of_the_other_spin_eV": "over 3"}, "ground_state": {"method": "r²SCAN+rVV10", "program": "dft", "energy_above_hull_meV_per_atom": 103, "magnetic_order": "ferromagnetic"}, "notes_on_the_results": {"notes": ["Holes, whose edge lies at the zone-boundary point k = (0.5, 0, 0.5): 9.89 mₑ in the ab plane and 19.5 along c, with a harmonic mean of 11.8. Their density-of-states mass, that of one band with both spins which would hold as many carriers as all their valleys do, is 8.66 mₑ. At the edge's own wavevector, the next band of its spin lies 0.07 eV lower. Among the states within 0.1 eV of the edge, that vertical distance falls to zero. The other spin's edge lies about 4.95 eV lower.", "HSE06 puts a band edge in another valley, so the masses may differ from these.", "The gap of these bands, 0.35 eV, is well under HSE06's, 1.33, so their edges may be other states than the real ones, or have other shapes.", "The remaining notes are on the crystal's structure and ground state.", "The ground state's moments on plutonium are the spins alone, without the orbital moments that spin–orbit coupling brings. The real moments on plutonium, and their order, may be quite different, or they may vanish.", "A distortion to a lower symmetry strains the crystal by up to 1.2% and shifts atoms by up to 0.03 Å, which is averaged out in the structure that is given."], "on_the_method": {"known_error": "We have no test on magnets or on bands as narrow as its electrons' and holes', whose masses depend strongly on the functional, and whose real carriers often hop as small polarons."}}, "run_times": {"this_property": ["r²SCAN+rVV10 single point with band energies, 4 runs (8 atoms, 180 k-points, spin-polarised): from 2.2 min (bands at 320 k-points) to 3.2 min (bands at 122 k-points) on 16 vCPUs (Intel Xeon), summing to 10 min.", "BoltzTraP2, band interpolation and Boltzmann transport (8 atoms, 18 bands, 377 irreducible k-points): 9 s on 4 vCPUs (AMD EPYC).", "Together these used 2.7 vCPU-hours."]}}